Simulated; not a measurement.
{"formula": "LaAu4In", "space_group": "F-43m", "property": "electric field gradients and quadrupole couplings", "method": {"name": "r²SCAN", "program": "dft", "known_error": "These runs use's own PAW data, which differ from the ground state's."}, "notes": ["The gradients are for atoms at rest. Vzz is the tensor's principal value of largest size. A coupling is the size of eQVzz/h, for the isotope's tabulated quadrupole moment Q (Stone, IAEA, INDC(NDS)-0833, 2021).", "Spin–orbit coupling is left out, which can move the gradients at and beside Au and In. In our tests it moved some heavy elements' by next to nothing, and Bi's in Bi₂Se₃ by over half."], "values": {"sites": {"La": {"Vzz_1e21_V_per_m2": 0.0}, "Au": {"Vzz_1e21_V_per_m2": -21.6, "asymmetry": 0.0, "Vzz_axis": "along ⟨111⟩", "isotope": "197Au", "quadrupole_coupling_size_MHz": 286, "highest_NQR_line_MHz": 143}, "In": {"Vzz_1e21_V_per_m2": 0.0}}}, "structure": {"cell": {"a": 7.989}, "sites": [["La", "4a", 0, 0, 0], ["Au", "16e", 0.6245, 0.6245, 0.6245], ["In", "4c", 0.25, 0.25, 0.25]], "relaxed_in": "r²SCAN", "starting_structure": "a calculated one from the Alexandria database"}, "ground_state": {"method": "r²SCAN", "program": "dft", "energy_above_hull_meV_per_atom": 106, "magnetic_order": "none"}, "notes_on_the_results": {"notes": ["Among the atoms of Au, Vzz lies along 4 different directions.", "By Löwdin's projections in the DFT code, Au's d orbitals hold 9.68 electrons, and dxy + dx²−y² − (dxz + dyz)/2 − dz² is −0.01, with z along the axis of Vzz. These counts move charge from anions to cations, so they compare only between sites with like neighbours, and to about 0.03 electron. A positive imbalance makes Vzz more positive, but uneven p orbitals, which aren't counted, often outweigh it.", "The gradient at Au is less sure than the known error says. Those of linear gold(I) were 11 to 38% too small, and those of square-planar gold(III) up to 1.9 mm/s off, most of all where the measured one is near zero."]}, "run_times": {"this_property": ["r²SCAN single point with electric field gradients (6 atoms, 15×15×15 k-mesh): 68 s on 4 vCPUs (Intel Xeon).", "r²SCAN single point with electric field gradients on a coarser k-mesh as a check (6 atoms, 11×11×11 k-mesh): 30 s on 4 vCPUs (Intel Xeon).", "r²SCAN single point (6 atoms, 9×9×9 k-mesh): 10 s on 4 vCPUs (AMD EPYC).", "Together these used 7.2 vCPU-minutes."]}}